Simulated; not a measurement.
{"reaction": "[Bi(C₂O₄)(H₂O)₆]⁺ ⇌ [Bi(C₂O₄)(OH)(H₂O)₃] + 2 H₂O + H⁺", "what": "Loss of a proton from Bi(III) with 1 × oxalate, at a net charge of +1", "ligand": {"name": "oxalate", "as_a_neutral_molecule": "C₂H₂O₄", "SMILES_without_its_movable_protons,_and_with_its_donors_numbered": "[O-:1]C(=[O:2])C([O-:3])=[O:4]"}, "about": "An equilibrium in water at 25 °C and infinite dilution, of the sort that decides what wet etches, cleans and polishes dissolve and keep in solution. A complex here has one central atom, and is given in its lowest form found, with whatever number of bound waters that has. Ions and ligands are crossed to fill series, so many of these species would really precipitate, polymerise or react further, or form too slowly to be seen, and none of that is considered.", "series": ["Loss of a proton from M(III) with 1 × oxalate, at a net charge of +1", "Loss of a proton from Bi(III) with 1 × L, at a net charge of +1", "Loss of a proton from Bi(III) with n × oxalate, at a net charge of +3 − 2n", "Loss of a proton from Bi(III) with 1 × oxalate, at a net charge of q"], "method": {"solvent": "There are two models of the water, both inside a continuum. The fuller one gives each solute 12 explicit outer waters, beyond any that are bound to its centre. The other has no outer waters. The continuum has no hydrogen bonds, and hydrates small or highly charged ions too weakly, so without outer waters a reaction that neutralises charge is often too favourable by many powers of ten.", "structures": "The learned potential OrbMol-v2, with a cheap continuum and corrections from DFT, searched the number of bound waters, the donors, the protons' places, the shape and the conformation. The lowest forms were then relaxed in B3LYP-D4 by PySCF, in C-PCM water with SMD's radii, with def2-SVP on H to F, def2-TZVP on heavier atoms (less the main groups' f functions), and diffuse functions on N, chalcogens and halogens. They were ranked by their free energy in ωB97M-V, the main method, less 8 kJ/mol for each bound water, which is our estimate of its gain from outer waters. The lowest was given outer waters, as were any close second and any likely form with one or two more bound waters, which may last only among outer ones. The lowest of those was then taken, by that method and the potential's vibrations, or by DFT's own where those were in doubt. It's used in every method. The model with no outer waters uses the form from which that cluster was begun, which needn't be its own lowest. Except under its clusters, a species is described below as it is with no outer waters.", "outer_waters": "The learned potential searched about 250 arrangements of the outer waters on that form, and B3LYP-D4 relaxed the whole of the likeliest cluster in which the solute keeps its protons and ligands. Its vibrations are from one-sided differences of DFT's forces, less the potential's estimate of their anharmonic error. A solute X has the chemical potential of X(H₂O)₁₂, less that of (H₂O)₁₂ at a twelfth of the liquid's concentration. One minimum so stands for the liquid's many arrangements. Bound waters may come off as it relaxes, which leaves more than 12 outer ones, and those further ones are subtracted at water's own chemical potential. The solute's conformation isn't searched again among the waters, so it may keep an inner hydrogen bond that they would really open. A free ligand, or an ion with only water's ligands, usually has the mean of two or three independent searches. Any CCSD(T) value with outer waters is ωB97M-V's, plus what CCSD(T) changes in the reaction without them, in which each proton is for this counted as H₃O⁺ less H₂O. There is none if a species has another form among the waters.", "free_energies": "All methods share the terms for nuclear motion: a rigid rotor with B3LYP-D4's unscaled harmonic vibrations, from differences of its forces, with Grimme's free-rotor entropy for modes under about 100 cm⁻¹. Small imaginary wavenumbers, which waters' nearly free turns often give, count as real. The terms include the spin's multiplicity and the symmetry number, which for a complex and its clusters is that of its donors on the nearest ideal polyhedron, halved if it's chiral and its ligand isn't. A linear complex has the whole molecule's, if that is larger. Other forms, conformers and orbital degeneracy aren't counted. Solutes are at 1 mol/L, and water is the pure liquid.", "energies": "Final energies are single points by PySCF, in the def2-TZVPD basis with density fitting, in SMD's continuum of water at 25 °C, with SMD18's radii for Br and I and at least 2 Å for each metal. Elements past Kr have def2's scalar-relativistic core potentials, and there is no other relativity, no spin–orbit coupling and no counterpoise correction. The second continuum is C-PCM, with 1.2 times the van der Waals radii (1.32 Å for H, and at least 2.4 Å for metals) and no surface tensions. The values in a vacuum are on the same structures. There most ions with two or more negative charges don't bind their last electrons, which only the basis holds in. CCSD(T) is a composite estimate of its basis limit in a vacuum, with ωB97M-V's solvation energy added: Hartree–Fock in quadruple zeta, MP2's correlation extrapolated from triple and quadruple zeta (both by PySCF), and Psi4's DLPNO-CCSD(T) less its local MP2 in triple zeta, with its normal cut-offs, but for a tight one on pairs and looser ones on triples. The bases are jun-cc-pV(n+d)Z for H, B to F and Al to Cl, cc-pwCVnZ for the d block, and aug-cc-pwCVnZ less its highest diffuse shell for the heavier p block, with core potentials from Cu on. The d block's outer cores and the heavier p block's d shells are correlated, and other cores are frozen. On 14 small reactions of ours, the local approximation was 0.014 eV (0.6% of their mean size) from canonical CCSD(T) on average, and at most 0.04 eV (3%), and bound every complex a little too weakly.", "water": "With outer waters, a water molecule's chemical potential is the step from (H₂O)₁₂ to (H₂O)₁₃, by the means of about 16 searches of each. Without them, it's that of one molecule in the continuum, at 55.34 mol/L.", "protons": "With outer waters, the proton's chemical potential is calculated, as the step from (H₂O)₁₂ to H⁺(H₂O)₁₂. Without them it isn't calculated: its hydration free energy is −1112.5 kJ/mol, which Tissandier and colleagues derived from measurements (as given by Kelly, Cramer and Truhlar, J. Phys. Chem. B 111, 408).", "properties": "Charges, spins and Wiberg's bond orders are of ωB97M-V's orbitals in SMD, in intrinsic atomic orbitals that are built on the free atoms' Hartree–Fock orbitals. The frontier levels are that calculation's too, where the lowest empty one is often a diffuse state, and the dipole is about the centre of mass.", "tests": "Of 464 species that were searched again with twice the starts, 13 came out over 14 kJ/mol lower with outer waters, which is 2.5 powers of ten in a constant, and 13 as much higher. The largest fall was 25 kJ/mol. Of 925 searches of outer waters on ions that had several, 1 ended over 25 kJ/mol above their middle one, or the lower of two. Such a stray is left out, but wouldn't be noticed in a complex with a ligand, which nearly always has only one. In 189 reactions with no outer waters, ωB97M-V/def2-QZVPPD was 2.9 kJ/mol from the main method on average (4.2% of their free energies' mean size). In 189 reactions with no outer waters, ωB97M-V by Psi4 was 0.9 kJ/mol from the main method on average (1.3% of their free energies' mean size).", "runs": "The runs below include those on rival forms, whose warnings needn't apply to the forms that are used."}, "results": [{"model": "with 12 outer waters", "equation": "[Bi(C₂O₄)(H₂O)₆]⁺ ⇌ [Bi(C₂O₄)(OH)(H₂O)₃] + 2 H₂O + H⁺", "known_error": "Against 183 pKa values of complexes and oxoacids that were measured, or follow from measured constants, ωB97M-V's values with 12 outer waters were 1.6 powers of ten off on average (26% of their mean size), with a mean error of −0.3. The other methods' average misses were: PBE0-D3(BJ) 2.2, r²SCAN-D4 2.6, CCSD(T) 2.1 (on 81). Between like-charged cases that differ only in the ion or the ligand, the 1548 changes were off by 55% of their measured mean size, and 90% of the 1221 of a power of ten or more had the right sign. Within one oxidation state, the 563 changes were off by 80% of their measured mean size, and 85% of the 362 of a power of ten or more had the right sign. The check of ωB97M-V, whose marks were 2 powers of ten, 50% and 85%, was missed. For the 50 with this case's charges, the mean error was −0.1, with a standard deviation of 2.5. For the 4 with this ion, the mean error was +0.4. Too few have this ligand to give an error for those.", "scatter": "Independent searches of one solute's outer waters scatter by about 6 kJ/mol, which here is a standard deviation of about 1.4 in the value.", "pKa": {"ωB97M-V": 6.3, "PBE0-D3(BJ)": 4.4, "r²SCAN-D4": 5.1, "CCSD(T)": 5.2}, "agreement": "The 4 methods agree in sign, and span 1.9, or 30% of ωB97M-V's value. They share the structures and the model of the water, whose errors aren't in that spread."}, {"model": "with no outer waters", "equation": "[Bi(C₂O₄)(H₂O)₆]⁺ ⇌ [Bi(C₂O₄)(OH)(H₂O)₃] + 2 H₂O + H⁺", "known_error": "Against 184 pKa values of complexes and oxoacids that were measured, or follow from measured constants, ωB97M-V's values with no outer waters were 3.7 powers of ten off on average (61% of their mean size), with a mean error of −1.6. The other methods' average misses were: PBE0-D3(BJ) 3.7, r²SCAN-D4 3.6, LC-ωPBE-D3(BJ) 3.8, CCSD(T) 4.3 (on 98). Between like-charged cases that differ only in the ion or the ligand, the 1583 changes were off by 91% of their measured mean size, and 87% of the 1256 of a power of ten or more had the right sign. Within one oxidation state, the 564 changes were off by 118% of their measured mean size, and 85% of the 363 of a power of ten or more had the right sign. The check of ωB97M-V, whose marks were 2 powers of ten, 50% and 85%, was missed. For the 50 with this case's charges, the mean error was −2.6, with a standard deviation of 3.1. For the 4 with this ion, the mean error was −2.9. Too few have this ligand to give an error for those.", "pKa": {"ωB97M-V": -2.2, "PBE0-D3(BJ)": 0.3, "r²SCAN-D4": 0.0, "LC-ωPBE-D3(BJ)": -0.5, "CCSD(T)": -1.6}, "agreement": "The 5 methods differ in sign, and span 2.5, or 114% of ωB97M-V's value. They share the structures and the model of the water, whose errors aren't in that spread.", "in_another_continuum": {"ωB97M-V in C-PCM": -3.1}}], "free_energy's_parts_kJ_per_mol": {"ωB97M-V energy in a vacuum": 1000.2, "ωB97M-V SMD solvation": 200.1, "the protons' cited hydration": -1112.5, "B3LYP-D4 nuclear motion, with spin and symmetry": -100.4, "total with no outer waters": -12.6, "ωB97M-V change to the model with outer waters": 48.3, "total with 12 outer waters": 35.7}, "species": [{"species": "[Bi(C₂O₄)(H₂O)₆]⁺", "spin": "singlet", "coordination_number": 8, "shape": "square antiprismatic", "bonds_to_the_centre": [{"donor": "carboxyl O of C₂O₄", "B3LYP-D4_lengths_Å": [2.321, 2.345], "ωB97M-V_bond_orders": [0.37, 0.34]}, {"donor": "H₂O", "B3LYP-D4_lengths_Å": [2.504, 2.532, 2.576, 2.601, 2.605, 2.704], "ωB97M-V_bond_orders": [0.24, 0.23, 0.2, 0.19, 0.18, 0.14]}], "ωB97M-V_charges_e": {"Bi": 1.81, "C₂O₄": -1.52, "H₂O, on average": 0.12}, "most_positive_proton": {"on": "O", "ωB97M-V_charge_e": 0.433, "B3LYP-D4_bond_length_Å": 0.972}, "ωB97M-V_levels_eV": {"highest filled": -9.997, "lowest empty": 0.475}, "ωB97M-V_dipole_D": 29.32, "ωB97M-V_SMD_solvation_energy_kJ_per_mol": -561.3, "CCSD_T1_diagnostic": 0.0152, "B3LYP-D4_zero_point_energy_kJ_per_mol": 442.3, "symmetry_number": 1, "searched": {"relaxations by the learned potential": 660, "constitutions ranked by DFT": 94, "forms that DFT began to relax": 17}, "other_forms": [{"form": "[Bi(C₂O₄)(H₂O)₅]⁺", "spin": "singlet", "shape": "pentagonal bipyramidal", "donors": {"carboxyl O of C₂O₄": 2, "H₂O": 5}, "free_energy_above_it_with_no_outer_waters_kJ_per_mol": {"ωB97M-V": -4.6, "PBE0-D3(BJ)": -4.8, "r²SCAN-D4": -2.1, "LC-ωPBE-D3(BJ)": -7.6}}, {"form": "[Bi(C₂O₄)(H₂O)₄]⁺", "spin": "singlet", "shape": "octahedral", "donors": {"carboxyl O of C₂O₄": 2, "H₂O": 4}, "free_energy_above_it_with_no_outer_waters_kJ_per_mol": {"ωB97M-V": -3.4, "PBE0-D3(BJ)": -5.7, "r²SCAN-D4": 1.7, "LC-ωPBE-D3(BJ)": -10.2}}], "B3LYP-D4_harmonic_wavenumbers_cm⁻¹": "13 31 38 45 50 56 64 65 76 81 89 92 105 106 109 122 130 140 154 160 167 174 184 194 210 223 229 269 331 349 378 380 381 410 427 434 463 464 490 497 504 543 544 580 773 854 894 1305 1410 1560 1564 1566 1567 1570 1575 1671 1682 3737 3740 3745 3746 3748 3755 3818 3818 3824 3825 3826 3833", "B3LYP-D4_atoms_Å": "Bi 0.000 0.000 0.000; O -1.076 3.686 2.093; C -0.989 2.630 1.464; O 0.098 1.987 1.242; C -2.294 1.988 0.870; O -2.134 0.885 0.228; O -3.374 2.553 1.040; O -0.931 -0.772 -2.303; O 2.528 0.542 0.316; O 0.305 1.811 -1.742; O -1.573 -1.970 0.529; O 1.328 -2.295 -0.531; O 0.329 -0.710 2.378; H -1.478 -0.089 -2.724; H -1.525 -1.532 -2.184; H 2.655 1.469 0.578; H 3.033 0.441 -0.507; H 0.798 1.499 -2.520; H 0.830 2.547 -1.384; H -1.293 -2.766 0.049; H -2.476 -1.788 0.220; H 1.706 -2.279 -1.425; H 2.094 -2.385 0.058; H 0.498 -1.664 2.456; H 1.100 -0.274 2.780", "forms_compared_with_outer_waters": {"about": "Each is from its own search, and as DFT left it. Their free energies are by ωB97M-V and the learned potential's vibrations, and are unsure by about 10 kJ/mol. ", "forms": [{"form": "[Bi(C₂O₄)(H₂O)₆]⁺", "spin": "singlet", "shape": "dodecahedral", "donors": {"carboxyl O of C₂O₄": 2, "H₂O": 6}, "free_energy_kJ_per_mol": 0}, {"form": "[Bi(C₂O₄)(H₂O)₅]⁺", "spin": "singlet", "shape": "capped trigonal prismatic", "donors": {"carboxyl O of C₂O₄": 2, "H₂O": 5}, "free_energy_kJ_per_mol": 10}]}, "its_clusters_with_outer_waters": [{"hydrogen_bonds_given_to_the_outer_waters": 12, "hydrogen_bonds_taken_from_them": 6, "ωB97M-V_charge_on_them_e": 0.39, "B3LYP-D4_bonds_to_the_centre_Å": {"carboxyl O of C₂O₄": [2.332, 2.374], "H₂O": [2.415, 2.567, 2.596, 2.64, 2.645, 2.75]}, "ωB97M-V_chemical_potential_less_that_with_no_outer_waters_kJ_per_mol": -28.3}], "the_first_cluster's_B3LYP-D4_atoms_Å": "Bi 0.000 0.000 0.000; O -1.793 3.455 2.003; C -1.511 2.363 1.492; O -0.341 2.015 1.124; C -2.631 1.301 1.255; O -2.238 0.195 0.767; O -3.806 1.581 1.539; O -1.438 0.348 -2.133; O 2.260 0.695 1.000; O 0.949 1.992 -1.450; O -1.350 -2.224 -0.477; O 1.828 -2.023 -0.358; O 0.059 -0.922 2.231; H -1.613 1.313 -2.260; H -2.308 -0.108 -2.032; H 2.310 1.679 0.961; H 2.934 0.392 0.349; H 1.553 1.608 -2.134; H 1.501 2.556 -0.857; H -0.845 -2.757 -1.135; H -2.200 -1.968 -0.911; H 2.642 -1.539 -0.632; H 2.003 -2.355 0.555; H -0.681 -1.576 2.326; H 0.877 -1.474 2.339; O 2.061 -2.739 2.270; H 1.531 -3.541 2.522; H 2.867 -2.749 2.808; O 0.306 -4.703 2.864; H -0.490 -4.192 2.579; H 0.331 -5.481 2.287; O -5.380 -0.249 0.175; H -6.125 0.242 -0.203; H -4.874 0.416 0.705; O 2.295 3.412 0.489; H 3.124 3.898 0.371; H 1.685 4.015 0.989; O 0.551 4.977 1.901; H -0.305 4.486 1.949; H 0.335 5.819 1.473; O -3.614 -1.214 -1.654; H -4.297 -0.868 -1.019; H -4.099 -1.656 -2.366; O 3.815 -0.307 -1.065; H 3.460 0.028 -1.927; H 4.754 -0.499 -1.199; O -1.694 -2.989 2.083; H -2.625 -3.012 2.348; H -1.682 -2.830 1.104; O 0.363 -0.992 -3.764; H 0.421 -1.869 -3.326; H -0.324 -0.508 -3.250; O -1.424 3.064 -2.219; H -0.484 2.859 -1.994; H -1.396 3.487 -3.089; O 2.458 0.590 -3.230; H 2.831 0.949 -4.049; H 1.734 -0.045 -3.499; O 0.446 -3.318 -2.218; H 1.106 -3.001 -1.549; H 0.665 -4.240 -2.418"}, {"species": "[Bi(C₂O₄)(OH)(H₂O)₃]", "spin": "singlet", "coordination_number": 6, "shape": "pentagonal pyramidal", "bonds_to_the_centre": [{"donor": "carboxyl O of C₂O₄", "B3LYP-D4_lengths_Å": [2.333, 2.34], "ωB97M-V_bond_orders": [0.35, 0.34]}, {"donor": "OH", "B3LYP-D4_lengths_Å": [2.122], "ωB97M-V_bond_orders": [0.71]}, {"donor": "H₂O", "B3LYP-D4_lengths_Å": [2.577, 2.595, 2.674], "ωB97M-V_bond_orders": [0.2, 0.19, 0.15]}], "ωB97M-V_charges_e": {"Bi": 1.76, "C₂O₄": -1.54, "OH": -0.55, "H₂O, on average": 0.11}, "most_positive_proton": {"on": "O", "ωB97M-V_charge_e": 0.428, "B3LYP-D4_bond_length_Å": 0.972}, "ωB97M-V_levels_eV": {"highest filled": -9.934, "lowest empty": 0.71}, "ωB97M-V_dipole_D": 27.57, "ωB97M-V_SMD_solvation_energy_kJ_per_mol": -299.6, "CCSD_T1_diagnostic": 0.0167, "B3LYP-D4_zero_point_energy_kJ_per_mol": 286.9, "symmetry_number": 1, "searched": {"relaxations by the learned potential": 220, "constitutions ranked by DFT": 32, "forms that DFT began to relax": 9}, "other_forms": [{"form": "[Bi(C₂O₄)(OH)(H₂O)₂]", "spin": "singlet", "shape": "square pyramidal", "donors": {"carboxyl O of C₂O₄": 2, "OH": 1, "H₂O": 2}, "free_energy_above_it_with_no_outer_waters_kJ_per_mol": {"ωB97M-V": -4.0, "PBE0-D3(BJ)": -6.0, "r²SCAN-D4": -2.0, "LC-ωPBE-D3(BJ)": -7.9}}, {"form": "[Bi(C₂O₄)(OH)(H₂O)]", "spin": "singlet", "shape": "seesaw", "donors": {"carboxyl O of C₂O₄": 2, "H₂O": 1, "OH": 1}, "free_energy_above_it_with_no_outer_waters_kJ_per_mol": {"ωB97M-V": -3.9, "PBE0-D3(BJ)": -6.5, "r²SCAN-D4": 0.1, "LC-ωPBE-D3(BJ)": -10.4}}], "B3LYP-D4_harmonic_wavenumbers_cm⁻¹": "21 39 46 57 68 78 83 88 96 105 119 144 164 178 181 184 191 228 232 348 378 412 418 419 483 490 492 496 506 579 772 855 867 894 1306 1411 1570 1570 1572 1667 1678 3740 3740 3752 3776 3818 3819 3830", "B3LYP-D4_atoms_Å": "Bi 0.000 0.000 0.000; O 0.977 -1.585 -1.418; C 0.217 -2.325 -2.141; O 0.608 -3.196 -2.920; C -1.325 -2.066 -1.998; O -2.110 -2.742 -2.663; O -1.662 -1.137 -1.177; O -0.234 -1.586 1.390; O 0.444 1.335 2.274; O 2.505 -0.140 0.589; O -2.270 0.844 0.930; H 0.066 -1.296 2.267; H 0.909 2.171 2.104; H -0.415 1.601 2.640; H 2.947 -0.701 -0.071; H 2.942 0.725 0.519; H -2.991 0.369 0.483; H -2.413 1.780 0.709", "forms_compared_with_outer_waters": {"about": "Each is from its own search, and as DFT left it. Their free energies are by ωB97M-V and the learned potential's vibrations, and are unsure by about 10 kJ/mol. ", "forms": [{"form": "[Bi(C₂O₄)(OH)(H₂O)₃]", "spin": "singlet", "shape": "pentagonal pyramidal", "donors": {"carboxyl O of C₂O₄": 2, "OH": 1, "H₂O": 3}, "free_energy_kJ_per_mol": 0}, {"form": "[Bi(C₂O₄)(OH)(H₂O)₄]", "spin": "singlet", "shape": "pentagonal bipyramidal", "donors": {"carboxyl O of C₂O₄": 2, "OH": 1, "H₂O": 4}, "free_energy_kJ_per_mol": 7}, {"form": "[Bi(C₂O₄)(OH)(H₂O)₂]", "spin": "singlet", "shape": "square pyramidal", "donors": {"carboxyl O of C₂O₄": 2, "OH": 1, "H₂O": 2}, "free_energy_kJ_per_mol": 11}]}, "its_clusters_with_outer_waters": [{"hydrogen_bonds_given_to_the_outer_waters": 6, "hydrogen_bonds_taken_from_them": 5, "ωB97M-V_charge_on_them_e": 0.06, "B3LYP-D4_bonds_to_the_centre_Å": {"carboxyl O of C₂O₄": [2.375, 2.439], "OH": [2.144], "H₂O": [2.492, 2.534, 2.55]}, "ωB97M-V_chemical_potential_less_that_with_no_outer_waters_kJ_per_mol": -5.1}], "the_first_cluster's_B3LYP-D4_atoms_Å": "Bi 0.000 0.000 0.000; O 0.875 -2.162 -0.452; C 0.123 -3.114 -0.832; O 0.489 -4.287 -1.001; C -1.369 -2.730 -1.097; O -2.173 -3.626 -1.425; O -1.662 -1.507 -0.956; O -0.574 -0.943 1.838; O 0.451 1.948 1.557; O 2.439 -0.106 0.502; O -2.257 1.184 0.075; H -0.814 -0.263 2.488; H 0.864 1.580 2.382; H -0.399 2.359 1.853; H 2.743 -0.997 0.826; H 2.881 0.536 1.100; H -3.044 0.587 -0.001; H -2.286 1.744 -0.751; O 3.306 -2.438 1.592; H 3.290 -3.209 0.974; H 2.533 -2.569 2.198; O 1.049 -2.687 3.071; H 0.442 -2.029 2.633; H 1.073 -2.435 4.006; O -2.445 2.582 -2.223; H -1.704 2.368 -2.811; H -3.207 2.044 -2.559; O 1.654 0.853 3.750; H 2.565 0.953 3.383; H 1.455 -0.093 3.660; O -2.049 2.914 2.157; H -2.407 2.543 2.978; H -2.315 2.279 1.447; O -4.615 1.029 -2.796; H -4.645 0.543 -1.936; H -4.467 0.344 -3.466; O 4.008 1.175 2.409; H 4.532 1.990 2.426; H 4.647 0.422 2.509; O -4.568 -0.221 -0.327; H -4.642 -1.201 -0.483; H -5.318 0.016 0.240; O -4.756 -2.858 -0.921; H -5.044 -3.411 -0.180; H -3.837 -3.163 -1.129; O 3.093 -4.609 -0.109; H 2.180 -4.511 -0.478; H 3.680 -4.571 -0.880; O 5.439 -1.119 2.642; H 6.195 -1.204 2.041; H 4.729 -1.688 2.249; O -1.956 -6.368 -1.777; H -2.867 -6.587 -2.018; H -1.964 -5.393 -1.642"}], "run_times": ["a search by a learned potential (OrbMol-v2, with a cheap continuum), with single points by B3LYP-D4 in C-PCM water in PySCF (25 atoms): 359 s on 16 vCPUs (AMD EPYC).", "relaxation of the likeliest forms by B3LYP-D4 in C-PCM water, in PySCF, 4 runs (22 to 25 atoms): 258 to 1,120 s each on 8 vCPUs (AMD EPYC, Intel Xeon).", "a search by a learned potential (OrbMol-v2, with a cheap continuum), with single points and forces by B3LYP-D4 in C-PCM water in PySCF, 3 runs (25 to 28 atoms): 363 to 739 s each on 16 vCPUs (AMD EPYC, Intel Xeon).", "relaxation of the likeliest forms by B3LYP-D4 in C-PCM water, in PySCF (28 atoms): 888 s on 16 vCPUs (Intel Xeon).", "a search by a learned potential (OrbMol-v2, with a cheap continuum), with single points by B3LYP-D4 in C-PCM water in PySCF (3 atoms): 18 s on 8 vCPUs (AMD EPYC).", "relaxation of the likeliest forms by B3LYP-D4 in C-PCM water, in PySCF (3 atoms): 17 s on 4 vCPUs (AMD EPYC).", "vibrations by B3LYP-D4 in C-PCM water, in PySCF (3 atoms): 5 s on 4 vCPUs (AMD EPYC).", "def2-TZVPD single points in PySCF, in four functionals in SMD water, and in ωB97M-V also in C-PCM and a vacuum, 14 runs (3 to 22 atoms): 11 to 886 s each on 4 vCPUs (AMD EPYC, Intel Xeon).", "def2-TZVPD single points in PySCF, in four functionals in SMD water, and in ωB97M-V also in C-PCM and a vacuum, 3 runs (25 atoms): 686 to 776 s each on 8 vCPUs (AMD EPYC, Intel Xeon).", "vibrations by B3LYP-D4 in C-PCM water, in PySCF, 7 runs (12 to 25 atoms): 165 to 817 s each on 16 vCPUs (AMD EPYC).", "a search of outer waters by a learned potential (OrbMol-v2, with a cheap continuum), 5 runs (51 to 61 atoms): 948 to 1,651 s each on 32 vCPUs (AMD EPYC).", "relaxation with outer waters by B3LYP-D4 in C-PCM water, in PySCF (61 atoms): 713 s on 32 vCPUs (AMD EPYC).", "def2-TZVPD single points in PySCF, in three functionals in SMD water, 5 runs (51 to 61 atoms): 797 to 1,168 s each on 32 vCPUs (AMD EPYC, Intel Xeon).", "relaxation with outer waters by B3LYP-D4 in C-PCM water, in PySCF, 4 runs (51 to 58 atoms): 893 to 1,266 s each on 16 vCPUs (AMD EPYC).", "vibrations with outer waters by B3LYP-D4 in C-PCM water, in PySCF, 5 runs (54 to 61 atoms): 2,445 to 4,290 s each on 32 vCPUs (AMD EPYC, Intel Xeon).", "a search for forms with more bound waters by a learned potential (OrbMol-v2, with a cheap continuum), with single points by B3LYP-D4 in C-PCM water in PySCF (24 atoms): 111 s on 8 vCPUs (AMD EPYC)."]}